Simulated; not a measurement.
{"formula": "Sc2Zn3Sn3", "space_group": "Pmmm", "property": "Mössbauer parameters", "of": {"nucleus": "119Sn"}, "method": {"name": "r²SCAN", "program": "dft", "known_error": "In our tests its isomer shifts missed 27 measured ones by 0.12 mm/s on average, and its splittings were typically a quarter off, and too large for tin(II)."}, "notes": ["The parameters are for atoms at rest. Velocities are for the γ ray of 23.87 keV. The splitting has the sign of eQVzz, for the excited level's tabulated quadrupole moment Q of −132 mb (Stone, IAEA, INDC(NDS)-0833, 2021). A site's number counts its element's sites in the structure's order.", "The isomer shift is against CaSnO₃ or SnO₂, from the density at the nucleus by a straight line that is fitted to the measured shifts of 27 sites. How well it ranks similar crystals hasn't been tested.", "Spin–orbit coupling is left out, which can move the gradients at and beside Sn. In our tests it moved some heavy elements' by next to nothing, and Bi's in Bi₂Se₃ by over half.", "The remaining notes are on the crystal's structure and ground state.", "r²SCAN puts grey tin, the reference for Sn, about 0.1 eV per atom too far below white tin, the metal (against the real difference in Mehl et al., arXiv:2010.07168). So a metal's formation energy can be about 0.1 eV too high for each Sn atom, as our fit to measured intermetallics also finds, with a wide scatter. That changes its energy above the hull only where elemental Sn is a competing phase."], "structure": {"cell": {"a": 4.312, "b": 4.345, "c": 8.407}, "sites": [["Sc", "2q", 0, 0, 0.2484], ["Zn", "1e", 0, 0.5, 0], ["Zn", "2t", 0.5, 0.5, 0.2296], ["Sn", "1b", 0.5, 0, 0], ["Sn", "1d", 0.5, 0, 0.5], ["Sn", "1g", 0, 0.5, 0.5]], "relaxed_in": "r²SCAN", "starting_structure": "a calculated one from the Alexandria database"}, "values": {"sites": {"Sn1": {"isomer_shift_mm_per_s": 1.93, "quadrupole_splitting_mm_per_s": -1.4, "Vzz_1e21_V_per_m2": 16.9, "asymmetry": 0.05, "Vzz_axis": "along b"}, "Sn2": {"isomer_shift_mm_per_s": 2.15, "quadrupole_splitting_mm_per_s": -1.58, "Vzz_1e21_V_per_m2": 18.3, "asymmetry": 0.51, "Vzz_axis": "along b"}, "Sn3": {"isomer_shift_mm_per_s": 2.14, "quadrupole_splitting_mm_per_s": -1.41, "Vzz_1e21_V_per_m2": 16.7, "asymmetry": 0.35, "Vzz_axis": "along a"}}, "mean_isomer_shift_mm_per_s": 2.07}, "ground_state": {"method": "r²SCAN", "program": "dft", "energy_above_hull_meV_per_atom": 68, "magnetic_order": "none"}, "notes_on_the_results": {"notes": ["By Löwdin's projections, Sn1's valence shell holds 1.58 s and 3.57 p electrons, of which the p orbital along the axis of Vzz holds 1.14 electrons, and the two across it 1.21 each on average; Sn2's valence shell holds 1.49 s and 3.04 p electrons, of which the p orbital along the axis of Vzz holds 0.87 electrons, and the two across it 1.09 each on average; Sn3's valence shell holds 1.48 s and 3.04 p electrons, of which the p orbital along the axis of Vzz holds 0.88 electrons, and the two across it 1.08 each on average. These counts move charge from anions to cations, so they compare only between sites with like neighbours, and to about 0.03 electron. In our tests such counts followed large changes of a gradient, but not always those of about 10%. In a few test crystals an s electron was worth about +3.6 mm/s of shift, and a p electron −0.4."]}, "run_times": {"this_property": ["r²SCAN single point with electric field gradients, 2 runs (8 atoms): 11 s (1,210 k-points) and 20 s (2,548 k-points) on 16 vCPUs (AMD EPYC).", "r²SCAN single point (8 atoms, 512 k-points): 27 s on 4 vCPUs (AMD EPYC).", "Together these used 10 vCPU-minutes."]}}